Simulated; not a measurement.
{"formula": "Y3BeCrS7", "space_group": "P6_3", "property": "magnetocrystalline anisotropy and orbital moments", "method": {"name": "r²SCAN with spin–orbit coupling, in the projected form, by second variation, without the spins' canting", "program": "dft", "known_error": "On insulators with first-row d³ or high-spin d⁵ ions in our tests, it missed the measured anisotropy by up to 0.35 meV per magnetic atom. On eight of those in the DFT code, second variation missed by up to 0.13 meV, which was half of that crystal's measured value, and gave the wrong sign for one with a tiny anisotropy. r²SCAN has no unique form for spins that can tilt. On 60 random magnets with small cells, in the DFT code but with older PAW data and coarser k-meshes, the spin–orbit part in its multicollinear form, which we trust less, differed from the projected form's by a median of 21%, and had the other sign for 6."}, "notes": ["These values belong to the calculated collinear order, which may well not be the real one, and another order would have others.", "The anisotropy is for 0 K, and includes the dipolar energy. We haven't tested the orbital moments against measurements.", "The remaining notes are on the crystal's structure and ground state.", "r²SCAN can choose the wrong magnetic order, or give one to a crystal that really has none."], "caution": "Some of these results are doubtful; see the notes after them.", "structure": {"cell": {"a": 9.592, "c": 6.021}, "sites": [["Y", "6c", 0.1534, 0.3952, 0], ["Be", "2b", "1/3", "2/3", 0.4135], ["Cr", "2a", 0, 0, 0.3311], ["S", "2b", "1/3", "2/3", 0.7634], ["S", "6c", 0.0957, 0.2266, 0.5875], ["S", "6c", 0.1017, 0.5806, 0.279]], "relaxed_in": "r²SCAN", "starting_structure": "a calculated one from the Materials Project"}, "values": {"anisotropy_constant_MJ_per_m3": -0.033, "anisotropy_energy_meV_per_magnetic_atom": -0.05, "easy_plane_at_right_angles_to": "c", "direction_is_clear_of_the_known_error": false, "orbital_moments_μB": {"spins along c": {"Cr": -0.013}, "spins along a": {"Cr": -0.013}}}, "ground_state": {"method": "r²SCAN", "program": "dft", "energy_above_hull_meV_per_atom": 48, "magnetic_order": "antiferromagnetic"}, "notes_on_the_results": {"notes": ["In the calculated order, spins are opposed in all of the Cr–Cr pairs at 3.01 Å. The real crystal's pattern can be another.", "Spin–orbit coupling is added to the collinear state by second variation. In r²SCAN the spin moments within atomic spheres are Cr ±2.62 μB. Without spin–orbit coupling, and on a rough k-mesh, the gap is about 1.5 eV.", "The spins come out lying in the plane at right angles to c. Along c they cost 0.050 meV per magnetic atom more, so K = −0.0331 MJ/m³, to within about 0.0006 from the k-points and their smearing. K is less than semilocal functionals usually miss by in an insulator, so which direction is easier isn't settled.", "In meV per magnetic atom, the energy along a less that along c is made of −0.008 from spin–orbit coupling in second variation and −0.042 from the dipolar fields between the atoms (without a sample's shape). Half the change in each element's spin–orbit energy is Y +0.002, Be +0.000, Cr −0.007, S −0.003. That splits what two elements cause together equally between them, and would add up to the first part if second order were exact.", "Orbital moments are means over a site's atoms, projected on orthogonalised (Löwdin) atomic orbitals, in second variation, and positive where parallel to the atom's spin.", "The dipolar part is summed over the spin density of the run without spin–orbit coupling. It leaves out each atom's field on itself, taking an atom to be all the points that lie nearest to it. With touching spheres as the atoms, it would be −0.043 meV per magnetic atom, in place of −0.042.", "In its projected form, r²SCAN sees the spin density only along the direction that is being tested, so a tilt of the spins away from that direction has no exchange field. Symmetry lets the spins cant when they lie along some of these directions. The projected form leaves out the energy of that canting, which can exceed the whole anisotropy, and reverse its sign. Second variation in the multicollinear form, which includes canting but can also give an ion a false anisotropy, above all one of spin ½, would make the whole energy along a less that along c −0.053 meV per magnetic atom, in place of −0.050.", "The finest k-mesh has 288 points, with a smearing of 0.05 eV. The directions are compared by their free energies at that smearing. The PAW data and the cutoff, of 528 eV, are the defaults of the DFT code.", "The remaining notes are on the crystal's structure and ground state.", "Without a U, the gap in r²SCAN of a compound with moments on an open d shell can be several times too narrow."]}, "run_times": {"this_property": ["r²SCAN single point (24 atoms, 36 k-points, spin-polarised): 42 s on 4 vCPUs (Intel Xeon).", "NumPy and SciPy, dipolar sum over the spin density: 21 s on 4 vCPUs (Intel Xeon).", "r²SCAN single point with force-theorem magnetic anisotropy, continued from the converged state, 2 runs (24 atoms, 36 k-points, 288-point k-mesh for the non-self-consistent bands, spin-polarised): 5.9 to 7.0 min each on 4 vCPUs (Intel Xeon).", "Together these used 56 vCPU-minutes."]}}